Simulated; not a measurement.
{"material": "amorphous Ga₃₈In₃₄Zn₂₈ oxide", "nominal_atomic_percent": {"Ga": 16.1, "In": 14.41, "O": 57.63, "Zn": 11.86}, "how_its_cells_were_made": "The learned potential PET-MAD-S 1.6 cooled 6 melts of about 98 atoms (starting temperature 3100 to 3600 K) at 69 to 80 K/ps, with its pressure corrected to DFT's, to 45% of their starting temperature, and then to 300 K in a few ps. VASP, in r²SCAN+rVV10 without spin, then relaxed each glass's atoms and volume at 0 K. Springs kept the hot anions from pairing. So fast a quench leaves more disorder than a real glass has, and the composition may really crystallise or unmix.", "cells": 6, "density": {"method": "The volume that VASP's r²SCAN+rVV10 gave after the learned potential's quench.", "known_error": "It was 4% from the measured density (root mean square) in 45 oxide glasses and dense films.", "g_per_cm3": 5.84}, "thermal_conductivity": {"method": "Calculated by the harmonic theory of Allen and Feldman, in r²SCAN+rVV10 without spin, by our plane-wave PAW DFT code. That relaxed each cell's atoms again at its volume, to 0.003 eV/Å, and found its force constants by perturbation theory, at 500 eV and Γ. They were interpolated to 4×4×4 wavevectors, with the long-ranged forces of the Born charges. A mode's diffusivity sums its couplings to the others by the heat flux, and we gave that sum's delta function a Gaussian's standard deviation of 0.96 to 1 meV, which is four spacings of the lower half of the modes. The modes have Bose–Einstein statistics, and the structure is frozen at every temperature. Anharmonicity, the long free paths of sound waves, any electrons' heat and a film's interfaces are left out.", "known_error": "It usually reads low, and it failed its check on films. For about 55 bulk oxide glasses at room temperature, it gave a median 0.8 of the measured value, and 0.65 to 1.1 for eight in ten. About a quarter of those were measured as diffusivities, which we multiplied by our own heat capacities. For 19 oxide and nitride films the median was 0.8 too, but that range was 0.5 to 1.6, and it predicted the changes between one laboratory's films no better than assuming none. In–Zn and In–Ga–Zn oxides read 0.45 to 0.75, and no oxide of Hf or Zr could be checked. Other temperatures are nearly unchecked, and the cold values can be much lower still, as Si₃N₄'s was at 100 K.", "numerical_tests": "In tests on three to fourteen oxide cells each, other k-points, a higher cutoff or HSE06 moved the value at 300 K by under 2%. Twice the atoms moved Al₂O₃'s by 2%, and SiO₂'s by −1 ± 8%. VASP's force constants, with our own sum, agreed within 3% in two cells.", "cautions": ["Some of these results are doubtful; see the notes after them."], "at_300_k_w_per_m_k": 0.745, "its_standard_error_over_the_cells": 0.01, "by_cell_at_300_k_w_per_m_k": {"1": 0.737, "2": 0.736, "3": 0.796, "4": 0.705, "5": 0.721, "6": 0.773}, "thermal_diffusivity_at_300_k_mm2_per_s": 0.295, "by_temperature_w_per_m_k": {"100 K": 0.442, "150 K": 0.567, "200 K": 0.649, "250 K": 0.706, "300 K": 0.745, "400 K": 0.792, "500 K": 0.818, "600 K": 0.833}, "notes_on_the_results": {"cautions": ["In cell 6, the Bragg reflections are near or over our limit for a glass, so there may be some crystalline order.", "In cell 5, some interpolated modes away from Γ are imaginary, and are left out."]}}, "minimum_thermal_conductivity": {"method": "Cahill and Pohl's formula, for comparison, with the speeds of sound from Voigt's averages of VASP's r²SCAN+rVV10 elastic constants. For those a learned potential proposed how the ions follow a strain.", "known_error": "For about 75 oxides and nitrides, the value at 300 K was a median 1.0 times the measured one, and 0.7 to 1.6 for eight in ten. Such cells' Young's moduli average about a fifth under the measured ones, so the speeds are probably a tenth low.", "longitudinal_and_transverse_speeds_km_per_s": [4.95, 2.53], "at_300_k_w_per_m_k": 0.92, "at_high_temperature_w_per_m_k": 1.0}, "thermodynamics": {"method": "Our harmonic sums over the same r²SCAN+rVV10 modes of our DFT code, at constant volume.", "known_error": "They weren't checked against measurements. They leave out anharmonicity, expansion, the glass transition and the configurational entropy.", "heat_capacity_j_per_g_k": {"100 K": 0.198, "150 K": 0.283, "200 K": 0.349, "250 K": 0.397, "300 K": 0.433, "400 K": 0.478, "500 K": 0.503, "600 K": 0.518}, "vibrational_entropy_at_300_k_j_per_k_and_mole_of_atoms": 21.8, "zero_point_energy_mev_per_atom": 63.6}, "vibrations": {"method": "Our sums over the same harmonic r²SCAN+rVV10 modes and Allen–Feldman diffusivities of our DFT code, with the cells pooled. A participation ratio is 1 where all atoms share a mode's energy equally.", "known_error": "They weren't checked against measurements. In four cells of various glasses, VASP's wavenumbers agreed within about 5 cm⁻¹ (root mean square). So small a cell describes the lowest band poorly, and overstates a localised mode's participation ratio.", "columns": ["per cent of the modes", "their mean diffusivity in mm²/s", "per cent of the conductivity at 300 K", "their mean participation ratio at Γ", "per cent of the infrared intensity at Γ, by the Born charges of every cell"], "by_wavenumber_per_cm": {"0 to 50": [1.9, 0.816, 6.7, 0.21, 0.2], "50 to 100": [9.6, 0.454, 18.8, 0.3, 1.4], "100 to 150": [12.4, 0.392, 20.6, 0.35, 2.5], "150 to 200": [10.0, 0.359, 14.8, 0.4, 4.3], "200 to 250": [8.7, 0.29, 10.1, 0.39, 5.1], "250 to 300": [7.7, 0.216, 6.3, 0.37, 6.0], "300 to 350": [6.5, 0.169, 3.9, 0.29, 8.4], "350 to 400": [5.0, 0.171, 2.9, 0.22, 9.1], "400 to 450": [5.1, 0.188, 3.0, 0.2, 14.1], "450 to 500": [5.4, 0.214, 3.3, 0.21, 13.7], "500 to 550": [5.7, 0.197, 3.0, 0.21, 10.1], "550 to 600": [6.2, 0.186, 2.8, 0.2, 9.6], "600 to 650": [5.3, 0.157, 1.8, 0.18, 6.0], "650 to 700": [5.0, 0.136, 1.3, 0.14, 5.3], "700 to 750": [3.5, 0.09, 0.5, 0.08, 2.6], "750 to 800": [1.7, 0.043, 0.1, 0.04, 1.3], "800 to 850": [0.2, 0.012, 0.0, 0.02, 0.3]}}, "dielectric_response": {"method": "Perturbation theory in r²SCAN+rVV10 by our DFT code, on a shifted 2×2×2 mesh, with the ions' part from the harmonic modes at Γ. One soft mode can dominate that part in a cell, so these are medians over every cell.", "known_error": "These weren't themselves checked against measurements. In 356 oxide cells both constants were a median 2% above those of a method in VASP, whose static constant erred by about 25% against measured oxides. That one was 1.6 to 1.8 times too high for five of nine films with much La or Zr, and only 0.4 to 0.6 of the four highest measured constants, those of Nb₂O₅, SrTa₂O₆, LaLuO₃ and a bismuth borate.", "electronic_dielectric_constant": 4.01, "static_dielectric_constant": 14.0, "mean_born_charges_e": {"Ga": 2.89, "In": 3.2, "O": -2.04, "Zn": 2.11}}, "run_times": ["r²SCAN+rVV10 relaxation, perturbation theory with a field and Allen–Feldman sums in our DFT code, 6 runs (97 to 99 atoms): 512 to 786 s each on 16 vCPUs (AMD EPYC)."]}